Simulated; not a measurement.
{"formula": "CoSbS", "space_group": "Pbca", "property": "electronic permittivity and Born charges", "method": {"name": "HSE06 perturbation theory, with the ions held, on the structure from r²SCAN", "program": "dft", "known_error": "In our tests of HSE06 on 19 crystals without moments, the electronic permittivity was typically 2% from the measured one, and at worst 35% too low."}, "notes": ["The indices and the reflectance, at normal incidence, hold well below the gap and above the vibrations, and the polarisability is by Clausius and Mossotti's relation. A single permittivity is a mean over directions, and the single index and the reflectance follow from the mean electronic permittivity. The principal indices are listed lowest first, and the birefringence is their spread.", "Tensors have x along a and y in the plane of a and b, and a Born tensor is that of the atom at its site's listed position, with a row for each direction of the field.", "The structure's stability wasn't tested in HSE06.", "The values leave out spin–orbit coupling."], "caution": "Some of these results are doubtful; see the notes after them.", "values": {"electronic_permittivity": 16.2, "refractive_index": 4.03, "principal_refractive_indices": [3.975, 3.978, 4.138], "birefringence": 0.164, "reflectance_below_the_gap": 0.363, "electronic_polarisability_Å3_per_formula_unit": 10.1, "electronic_permittivity_tensor": [[15.8, 0, 0], [0, 15.8, 0], [0, 0, 17.1]], "born_charges_e": [{"site": "Co", "mean": -2.14, "tensor": [[-2.26, 0.54, -0.05], [0.24, -2.02, -0.32], [0.12, -0.32, -2.14]]}, {"site": "Sb", "mean": 2.6, "tensor": [[2.78, -0.92, -0.08], [-0.29, 2.75, -0.47], [0.65, -0.32, 2.27]]}, {"site": "S", "mean": -0.46, "tensor": [[-0.52, 0.22, 0.45], [-0.07, -0.73, -0.27], [-0.09, 0.22, -0.13]]}]}, "structure": {"cell": {"a": 5.845, "b": 5.924, "c": 11.669}, "sites": [["Co", "8c", 0.0152, 0.1801, 0.1401], ["Sb", "8c", 0.1297, 0.1916, 0.9305], ["S", "8c", 0.1254, 0.5563, 0.1859]], "relaxed_in": "r²SCAN", "starting_structure": "a calculated one from the Materials Project"}, "ground_state": {"method": "r²SCAN", "program": "dft", "energy_above_hull_meV_per_atom": 50, "magnetic_order": "none"}, "notes_on_the_results": {"notes": ["Those differ slightly, which adds to the error of any difference between the runs, and can by itself fail a check.", "The field's first k-mesh was too coarse, so HSE06's response is from a finer one.", "Where the gap without exact exchange is narrow or closed, as it is here, HSE06's electronic permittivity can be far off.", "The remaining notes are on the crystal's structure and ground state.", "The crystal lies 50 meV per atom above another structure of this formula, a measured one (COD 9004094) in space group Pbca too but with its atoms arranged differently.", "In r²SCAN, a gap as narrow as this crystal's is often half the real one, or less."]}, "run_times": {"this_property": ["HSE06 single point (24 atoms, 18 k-points): 30 s on 16 vCPUs (Intel Xeon).", "HSE06 DFPT permittivity and Born charges with their ground state (24 atoms, 18 k-points): 37 min on 32 vCPUs (Intel Xeon).", "r²SCAN DFPT permittivity and Born charges with their ground state (24 atoms, 18 k-points): 4.8 min on 16 vCPUs (Intel Xeon).", "r²SCAN DFPT permittivity and Born charges with their ground state (24 atoms, 100 k-points, further k-points of its own for the field's response): 2.0 min on 16 vCPUs (AMD EPYC).", "HSE06 DFPT permittivity and Born charges with their ground state (24 atoms, 72 k-points, further k-points of its own for the field's response): 17 min on 32 vCPUs (Intel Xeon).", "Together these used 30 vCPU-hours."]}}